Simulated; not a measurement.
{"formula": "Na2NiRh3F12", "space_group": "R-3m", "property": "a calculation that gave no result", "of": {"calculation": "magnetocrystalline anisotropy", "settings": {"functional": "r2SCAN", "self-consistent": false}}, "method": {"name": "magnetocrystalline anisotropy, for the crystal as relaxed in r²SCAN+U (U = 2.4 eV on Ni)", "program": "dft"}, "notes": ["The remaining notes are on the crystal's structure and ground state.", "r²SCAN+U can choose the wrong magnetic order, or give one to a crystal that really has none."], "caution": "The crystal's structure or ground state is in some doubt; see the notes after the results.", "structure": {"cell": {"a": 7.429, "c": 17.941}, "sites": [["Na", "6c", 0, 0, 0.2983], ["Ni", "3a", 0, 0, 0], ["Rh", "9d", 0.5, 0, 0.5], ["F", "18h", 0.1265, 0.8735, 0.2], ["F", "18h", 0.1327, 0.8673, 0.9416]], "relaxed_in": "r²SCAN+U (U = 2.4 eV on Ni)", "starting_structure": "a calculated one from the Alexandria database"}, "ground_state": {"method": "r²SCAN+U", "program": "dft", "energy_above_hull_meV_per_atom": 120, "magnetic_order": "ferromagnetic"}, "notes_on_the_results": {"notes": ["The anisotropy is not settled, since the spins' response to spin–orbit coupling could not be solved.", "The remaining notes are on the crystal's structure and ground state.", "The ground state's Fermi level lies about 0.1 eV above a gap of about 0.9 eV, with 1 electron between them for every 18 atoms.", "The crystal comes out as a metal with its U, which suits insulators: a U favours moments, and an order of charges or orbitals that would open a gap can be missed."]}, "run_times": {"this_calculation": ["r²SCAN single point with force-theorem magnetic anisotropy, stopped by an error (18 atoms, 5×5×5 k-mesh, spin-polarised): 57 s on 16 vCPUs (Intel Xeon)."]}}